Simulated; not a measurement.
{"formula": "BaAl(BO3)F2", "space_group": "P-62c", "property": "refractive index and optical absorption", "method": {"name": "r²SCAN by independent particles, moved to HSE06's gap, without excitons, local fields, phonons or spin–orbit coupling", "program": "dft", "known_error": "In our tests on 54 crystals with direct gaps over 1.2 eV, it missed the refractive index measured below the gap by 3% on average, while Abbe numbers were about a quarter too high, and absorption near the edge was often only half the measured."}, "notes": ["The onsets share the error of HSE06's gap. In our tests on 19 crystals other than halides to which it gave over 6 eV, HSE06 missed the measured gap, mostly an edge of absorption, by 0.65 eV on average, and was usually too narrow.", "The remaining notes are on the crystal's structure and ground state.", "The gap in r²SCAN is typically 20 to 30% too narrow, by our tests."], "values": {"refractive_index_at_long_wavelengths": 1.62, "electronic_permittivity": 2.61, "refractive_index_at_589_nm": 1.63, "refractive_index_at_589_nm_by_polarisation": {"across c": 1.64, "along c": 1.61}, "birefringence_at_long_wavelengths": 0.031, "birefringence_at_589_nm": 0.032, "abbe_number": 83, "onset_of_direct_absorption_at_1_per_μm_eV": 8.96, "onset_above_band_gap_eV": 0.66, "onset_of_direct_absorption_at_10_per_μm_eV": 9.15, "direct_absorption_at_589_nm_per_μm": 0, "efficiency_of_an_ideal_solar_cell_0.5_μm_thick_by_direct_absorption_percent": 0.0}, "structure": {"cell": {"a": 4.887, "c": 9.372}, "sites": [["Ba", "2a", 0, 0, 0], ["Al", "2c", "1/3", "2/3", 0.25], ["B", "2d", "2/3", "1/3", 0.25], ["O", "6h", 0.3829, 0.0555, 0.25], ["F", "4f", "1/3", "2/3", 0.0538]], "relaxed_in": "r²SCAN", "starting_structure": "a calculated one from the Materials Project"}, "measured": ["The measured optical gap is 7.51 eV, at an unstated temperature, from the ultraviolet absorption edge, on a single crystal, for the crystal whose published structure has space group P-6 (Sasaki et al., Grant-in-Aid for Scientific Research (B) 14350034, 2003).", "A measured optical gap includes the effect of vibrations, which usually narrow it, by as much as 1 eV in the widest gaps. The exciton's binding lowers it too, and only some calculations include that. It can lie above a calculated one where the gap is indirect or forbidden, or where it is read from a Tauc plot, which depends on the kind of transition that is assumed."], "ground_state": {"method": "r²SCAN", "program": "dft", "energy_above_hull_meV_per_atom": 0, "magnetic_order": "none"}, "notes_on_the_results": {"notes": ["Every transition is moved up by 1.06 eV, which makes the least direct gap 8.40 eV, as in HSE06. The band gap in HSE06 is 8.30 eV, and without phonons nothing is absorbed between the two.", "The transition across r²SCAN's least direct gap, at Γ, is forbidden or nearly so: its Kane energy 2|p|²/m is under 0.01 eV. The first transition at that point whose mean Kane energy is 1 eV or more lies 0.55 eV higher.", "Direct absorption that is under 1 per μm, but can still matter in a thick piece, begins at the least direct gap of 8.40 eV.", "The polarisations' onsets lie close together: their spread, from where one reaches 1 per μm to where all do, is 0.06 eV.", "Up to 15 eV, the mean ε₂, smoothed, has peaks of 2.8 at 9.6 eV, 3.5 at 10.6 eV, 3.3 at 11.5 eV and 2.3 at 13.4 eV."]}, "run_times": {"this_property": ["HSE06 single point with band energies (16 atoms, 32 k-points, bands at 2 k-points): 17 s on 16 vCPUs (AMD EPYC).", "r²SCAN single point with independent-particle optics, 2 runs (16 atoms, 108 k-points): 15 s (1 k-point for the optics, 44 empty bands) and 8.2 min (60 empty bands) on 4 vCPUs (Intel Xeon).", "Together these used 38 vCPU-minutes."]}}